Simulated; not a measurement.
{"formula": "Sr(N3)2", "space_group": "Fddd", "property": "Seebeck coefficient against doping and temperature", "of": {"carriers": "electrons"}, "method": {"name": "Boltzmann equation at a constant relaxation time, on r²SCAN's bands with spin–orbit coupling", "program": "The DFT code and BoltzTraP2 26.3.1"}, "notes": ["BoltzTraP2 interpolated the bands from 169 k-points that symmetry leaves distinct, and misses further points near the edges by about 1 meV.", "Each mass is that of one parabolic band with as many electrons and the same conductivity or Seebeck coefficient.", "The values without an axis are for grains of all orientations side by side.", "While one sign of carrier conducts, the coefficient depends on how the relaxation time changes with energy, and not on its length. The second set of values has scattering in proportion to the density of states, which in doped crystals missed measurements by more, nearly always falling short, and sometimes had the wrong sign.", "The highest power factor is sought among the dopings of 10¹⁷ to 10²¹ per cm³ that give the coefficient the carriers' own sign, and leave the Fermi level within 0.5 eV of the gap.", "Doping only moves the Fermi level in the static crystal's bands, which is crude at 10²¹ per cm³. Phonon drag and polarons are left out, and whether the crystal can be so doped or so heated isn't calculated.", "The remaining notes are on the crystal's structure and ground state.", "r²SCAN makes azides too stable beside N₂. So an azide can seem stable though the real one would release energy by giving off N₂.", "The gap in r²SCAN is typically 20 to 30% too narrow, by our tests."], "caution": "Some of these results are doubtful; see the notes after them.", "values": {"net_doping_per_cm3": [1e+18, 1e+19, 1e+20, 1e+21], "seebeck_coefficient_microvolt_per_K": {"300 K": [-490, -294, -122, -32], "600 K": [-583, -386, -198, -68], "900 K": [-643, -446, -254, -102]}, "seebeck_coefficient_with_scattering_by_density_of_states_microvolt_per_K": {"300 K": [-436, -243, -83, 15], "600 K": [-526, -329, -144, 5], "900 K": [-578, -380, -187, -19]}, "seebeck_coefficient_by_axis_microvolt_per_K": {"a": {"300 K": [-490, -295, -122, -31], "600 K": [-582, -385, -197, -66], "900 K": [-641, -443, -251, -97]}, "b": {"300 K": [-490, -294, -122, -32], "600 K": [-583, -386, -198, -69], "900 K": [-643, -446, -254, -103]}, "c": {"300 K": [-489, -294, -122, -40], "600 K": [-587, -390, -203, -77], "900 K": [-652, -455, -264, -116]}}, "conductivity_over_relaxation_time_1e18_per_ohm_m_s": {"300 K": [0.033, 0.33, 3.1, 23], "600 K": [0.03, 0.3, 2.9, 20], "900 K": [0.026, 0.26, 2.5, 18]}, "conductivity_over_relaxation_time_by_axis_1e18_per_ohm_m_s": {"a": {"300 K": [0.048, 0.48, 4.6, 32], "600 K": [0.044, 0.44, 4.2, 29], "900 K": [0.037, 0.37, 3.6, 25]}, "b": {"300 K": [0.04, 0.4, 3.8, 27], "600 K": [0.036, 0.36, 3.5, 25], "900 K": [0.031, 0.31, 3.0, 21]}, "c": {"300 K": [0.011, 0.11, 1.0, 8.8], "600 K": [0.01, 0.1, 0.98, 7.7], "900 K": [0.0089, 0.089, 0.86, 6.6]}}, "fermi_level_above_the_conduction_band_bottom_eV": {"300 K": [-0.08, -0.02, 0.07, 0.31], "600 K": [-0.22, -0.1, 0.04, 0.28], "900 K": [-0.39, -0.21, -0.02, 0.24]}, "conductivity_mass_in_electron_masses": {"300 K": [0.86, 0.86, 0.9, 1.2], "600 K": [0.94, 0.94, 0.97, 1.4], "900 K": [1.1, 1.1, 1.1, 1.6]}, "seebeck_mass_in_electron_masses": {"300 K": [0.97, 0.97, 0.99, 1.1], "600 K": [1.0, 1.0, 1.0, 1.2], "900 K": [1.1, 1.1, 1.1, 1.2]}, "highest_power_factor_over_relaxation_time_1e10_W_per_m_K2_s": {"300 K": 4.7, "600 K": 12, "900 K": 20}, "doping_at_that_power_factor_per_cm3": {"300 K": 8e+19, "600 K": 2e+20, "900 K": 4e+20}, "seebeck_coefficient_at_that_power_factor_microvolt_per_K": {"300 K": -136, "600 K": -141, "900 K": -151}, "gap_of_these_bands_eV": 4.12}, "structure": {"origin_choice": 2, "cell": {"a": 6.108, "b": 11.575, "c": 11.811}, "sites": [["Sr", "8a", 0.125, 0.125, 0.125], ["N", "16g", 0.125, 0.125, 0.5002], ["N", "32h", 0.0201, 0.3089, 0.9985]], "relaxed_in": "r²SCAN", "starting_structure": "a measured one from the Crystallography Open Database"}, "ground_state": {"method": "r²SCAN", "program": "dft", "energy_above_hull_meV_per_atom": 60, "magnetic_order": "none"}, "notes_on_the_results": {"notes": ["The bands have a gap of 4.12 eV, against a gap of 4.12 eV without spin–orbit coupling.", "Within 0.3 eV of their bottom, the conduction bands have minima at Γ (one valley)."], "on_the_method": {"known_error": "In our only tests with gaps over 1 eV in r²SCAN, on three oxides and TiCoSb, whose gaps reach 2.2 eV, it fell short of all 14 measured coefficients, typically by a third."}}, "run_times": {"this_property": ["r²SCAN+SOC single point with band energies, 3 runs (14 atoms, 45 k-points): from 6 s (bands at 5 k-points) to 34 s (bands at 158 k-points) on 16 vCPUs (AMD EPYC), summing to 51 s.", "BoltzTraP2, band interpolation and Boltzmann transport (14 atoms, 14 bands, 169 irreducible k-points): 7 s on 4 vCPUs (Intel Xeon).", "BoltzTraP2, band interpolation and search for valleys (14 atoms, 14 bands, 169 irreducible k-points): 3 s on 4 vCPUs (Intel Xeon).", "Together these used 14 vCPU-minutes."]}}